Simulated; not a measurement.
{"fragment": "CF2O", "formula": "COF2", "face": "Mo(110)", "about": "Part of a network of reactions for the thermal atomic layer deposition of Mo on itself. The slab was cut from the crystal at rev-vdW-DF2's lattice (a = 3.149 Å), and is 6.7 Å thick, with its lowest 50% of atoms held. In rev-vdW-DF2's tests of this slab with Cl, CO and an adatom, a finer k-mesh than the energies' moved an energy of adsorption by up to 0.03 eV (1.5%), a wider cell (where the site was the same) by 0.02 eV (0.8%), and more held layers by 0.02 eV (0.9%), where the percentages are of those energies' mean size. ", "method": "Plane-wave PAW DFT. rev-vdW-DF2 made the structures and vibrations, from starts that learned potentials proposed, and r²SCAN+rVV10, optB88-vdW and RPBE are single points on those structures. optB88-vdW is close kin to rev-vdW-DF2, so their agreement shows little, and RPBE has no dispersion, so it binds large fragments too weakly. A star marks what is adsorbed. Each fragment is alone in its cell on a clean face, where a film that grows is crowded and rough. Energies are electronic, with no zero-point energy unless they say so. The slab is Mo64, with its lowest 32 atoms held, in a cell of 1.12 nm² by 22.5 Å, with a dipole correction. Its k-mesh is 2×2 shifted for structures and 3×3 for energies, which are extrapolated from a Gaussian smearing of 0.2 eV. Each energy had a search for lower electronic states. rev-vdW-DF2's also tested for a magnet, and the other methods have spin only where it found one. Free molecules and solids were relaxed in rev-vdW-DF2 too, in cells and meshes of their own, and each method has one cutoff for them and the slab. Atoms count as bonded within 1.22 times the sum of their covalent radii plus 0.1 Å, and hollows of different stacking aren't told apart. Wavenumbers are with the slab held still, so by the reduced mass the stretch of a bond to one of its atoms is too low, by up to about half where that atom is much the lighter.", "search": "The learned potential PET-MAD relaxed 112 starts, which were made by docking it at random sites. It then tried 64 changes to the lowest. Another learned potential relaxed 144 more starts. DFT relaxed 5 of the proposed structures.", "known_errors": ["Against 9 binding energies of H, O and small molecules on Ru, Rh and Ir, derived from measurements, the mean absolute error was 0.33 eV (29% of the mean size) in rev-vdW-DF2, 0.49 (43%) in r²SCAN+rVV10, 0.33 (29%) in optB88-vdW and 0.29 (25%) in RPBE. In rev-vdW-DF2, all of them were too strong. RPBE's error is mostly that of NH₃ and two alkanes, which it binds too weakly or not at all. In rev-vdW-DF2, 7 differences between them of over 0.2 eV (0.61 on average) were 25% off, and 100% had the right sign. So rev-vdW-DF2 missed our pass mark (0.2 eV and 25%, with differences under 50% off and 85% right in sign). Trends between faces are barely tested. No measured case had a halogen, a precursor or a large ligand, or was on Mo or a compound.", "A random 75 early fragments were searched again, about three times as hard and from another seed. In rev-vdW-DF2 that found a state over 0.1 eV lower (3% of a mean formation energy) in 6 of them, by at most 0.8 eV. The larger ones among them had had about 50 to 65 starts on PET-MAD, where later ones have 112."], "first_starts_that_became_something_else_on_PET-MAD": {"CFO* + F*": 50, "CO* + 2 F*": 10}, "adsorption_energy_eV": {"reaction": "CF2O(g) → CF2O*", "rev-vdW-DF2": -1.42, "r²SCAN+rVV10": -1.67, "optB88-vdW": -1.48, "RPBE": -0.5, "range": "1.17 eV, 92% of their mean size (0.25 eV without RPBE)", "signs": "agree"}, "formation_energy_eV": {"reaction": "H2O(g) + CH4(g) + 2 HF(g) → CF2O* + 4 H2(g)", "rev-vdW-DF2": 1.34, "r²SCAN+rVV10": 1.33, "optB88-vdW": 1.2, "RPBE": 2.49, "range": "1.29 eV, 81% of their mean size (0.14 eV without RPBE)", "signs": "agree"}, "desorption": {"about": "Whole, by detailed balance with an ideal gas, assuming that every collision sticks with no barrier, on 15 sites a nm². It may react sooner. The adsorbate's atoms vibrate harmonically on a rigid slab, with imaginary modes and those under 50 cm⁻¹ raised to that, which understates the entropy of what is loosely bound.", "°C": [200, 300, 400], "rev-vdW-DF2_zero_point_change_on_adsorbing_eV": -0.05, "free_energy_of_adsorption_at_10_Pa_eV": {"rev-vdW-DF2": [-0.21, 0.05, 0.3], "r²SCAN+rVV10": [-0.46, -0.2, 0.05], "optB88-vdW": [-0.27, -0.01, 0.24], "RPBE": [0.71, 0.97, 1.21]}, "log10_rate_constant_per_s": {"rev-vdW-DF2": [1.8, 4.4, 6.1], "r²SCAN+rVV10": [-0.9, 2.2, 4.3], "optB88-vdW": [1.2, 3.8, 5.7], "RPBE": [11.6, 12.4, 13.0], "range": [12.5, 10.2, 8.7], "range_without_RPBE": [2.7, 2.2, 1.8]}}, "in_rev-vdW-DF2": {"bonded": "O to 3 Mo; C to 3 Mo", "bonds_to_the_slab_Å": {"O1–Mo(s)": [2.22, 2.23, 2.24], "C2–Mo(s)": [2.28, 2.63, 2.63]}, "own_bonds_Å": {"O1–C2": 1.44, "C2–F3": 1.4, "C2–F4": 1.39}, "bader_charge_e": -1.23, "bader_charges_e": {"O1": -1.11, "C2": 1.14, "F3": -0.63, "F4": -0.63}, "work_function_eV": {"clean": 4.84, "with_it": 5.16}, "d_band_centre_of_the_bonded_atoms_when_clean_eV": -0.21, "largest_move_of_a_slab_atom_Å": 0.13, "wavenumbers_cm-1": "31i 126 140 192 199 262 464 488 664 736 862 917", "structure_Å": "O1 0.00 0.00 1.42; C2 1.11 -0.78 1.90; F3 1.82 0.07 2.76; F4 0.57 -1.72 2.77; Mo(s) -1.44 1.02 0.05; Mo(s) -0.50 -1.64 0.01; Mo(s) 1.39 1.03 0.01; Mo(s) 2.27 -1.60 0.12"}, "doubts": ["Some of these results are doubtful; see the notes after them."], "notes_on_the_results": {"doubts": ["In DFT 4 of its 5 starts didn't stay whole, and the lowest of those became CFO* + F*, so this minimum may be a high and short-lived one, whose energy is no guide to how strongly the face binds it."]}, "run_times": ["a search for a fragment's poses with the learned potential PET-MAD (68 atoms): 411 s on 16 vCPUs (AMD EPYC).", "relaxations with a learned potential, and not DFT (68 atoms): 18 s on one shared H100.", "rev-vdW-DF2 relaxation of a slab, 6 runs (64 to 68 atoms): 29 to 248 s each on 16 vCPUs (AMD EPYC).", "rev-vdW-DF2 single point on a slab, with a search for lower electronic states, 3 runs (64 to 68 atoms): 19 to 480 s each on 16 vCPUs (AMD EPYC).", "r²SCAN+rVV10 single point on a slab, with a search for lower electronic states, 2 runs (64 to 68 atoms): 123 to 188 s each on 16 vCPUs (AMD EPYC).", "optB88-vdW single point on a slab, with a search for lower electronic states, 2 runs (64 to 68 atoms): 37 to 81 s each on 16 vCPUs (AMD EPYC).", "RPBE single point on a slab, with a search for lower electronic states, 2 runs (64 to 68 atoms): 32 to 47 s each on 16 vCPUs (AMD EPYC).", "rev-vdW-DF2 force constants of an adsorbate by finite differences in the DFT code (68 atoms): 455 s on 16 vCPUs (AMD EPYC)."]}